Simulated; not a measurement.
{"formula": "C15H14BrNO", "space_group": "P-1", "property": "Bader charges", "method": {"name": "r²SCAN+rVV10, with Bader's analysis of the density", "program": "our DFT code", "known_error": "In our tests on over 100 crystals, our DFT code's and VASP's mean charges of an element differed by 0.01 e in the median, and by about 0.3 e at most, in perchlorates, where our DFT code's match a calculation with all the electrons."}, "notes": ["Sites are numbered by element in the order of the structure's list, and are given only where an element's atoms differ by 0.05 e or more.", "A Bader charge is not an oxidation state: in a salt it's usually smaller, and in an alloy it also counts how the atoms share the space.", "Our own script averages the atoms' charges, and gives any maximum of the density on a bond between two like atoms of a non-metal or metalloid to those atoms.", "The remaining notes are on the crystal's structure and ground state.", "In a crystal of molecules, the gap in r²SCAN+rVV10 was typically 35 to 45% narrower than by G₀W₀ in our tests."], "values": {"mean_charges_e": {"C": 0.1, "H": 0.06, "O": -1.13, "N": -1.13, "Br": -0.1}, "charges_of_unlike_sites_e": {"C1": -0.06, "C2": -0.05, "C3": -0.04, "C4": -0.06, "C5": 0.0, "C6": 0.36, "C7": -0.06, "C8": 0.36, "C9": -0.06, "C10": -0.12, "C11": -0.02, "C12": -0.02, "C13": 0.81, "C14": 0.52, "C15": 0.0, "H1": 0.08, "H2": 0.07, "H3": 0.07, "H4": 0.05, "H5": 0.04, "H6": 0.08, "H7": 0.06, "H8": 0.06, "H9": 0.02, "H10": 0.08, "H11": 0.08, "H12": 0.05, "H13": 0.05, "H14": 0.06}, "mean_basin_volumes_Å3": {"C": 10.2, "H": 6.3, "O": 14.8, "N": 11.1, "Br": 37.3}}, "structure": {"cell": {"a": 6.239, "b": 10.245, "c": 10.631, "alpha": 66.91, "beta": 78.52, "gamma": 86.19}, "sites": [["C", "2i", 0.032, 0.1117, 0.3114], ["C", "2i", 0.0316, -0.0104, 0.1592], ["C", "2i", 0.07, 0.9822, 0.7251], ["C", "2i", 0.2307, 0.1762, 0.2329], ["C", "2i", 0.1974, 0.4588, 0.3533], ["C", "2i", 0.2189, 0.2974, 0.6025], ["C", "2i", 0.2306, 0.0539, 0.0808], ["C", "2i", 0.289, 0.0484, 0.6413], ["C", "2i", 0.3311, 0.1474, 0.1174], ["C", "2i", 0.2964, 0.5261, 0.2146], ["C", "2i", 0.319, 0.3719, 0.4507], ["C", "2i", 0.363, 0.5837, 0.7348], ["C", "2i", 0.4342, 0.7947, 0.3588], ["C", "2i", 0.4592, 0.6496, 0.5945], ["C", "2i", 0.4838, 0.4941, 0.8304], ["H", "2i", 0.0446, 0.0849, 0.868], ["H", "2i", 0.024, 0.4701, 0.387], ["H", "2i", 0.0458, 0.865, 0.599], ["H", "2i", 0.0482, 0.2686, 0.6149], ["H", "2i", 0.2209, 0.3671, 0.6584], ["H", "2i", 0.1928, 0.6037, 0.7684], ["H", "2i", 0.3088, 0.2482, 0.2625], ["H", "2i", 0.3079, 0.03, -0.0085], ["H", "2i", 0.2912, 0.0747, 0.53], ["H", "2i", 0.3381, 0.8877, 0.3136], ["H", "2i", 0.4064, 0.4424, 0.9386], ["H", "2i", 0.4173, 0.9699, 0.6703], ["H", "2i", 0.4133, 0.7134, 0.3193], ["H", "2i", 0.4882, 0.1955, 0.0582], ["O", "2i", 0.332, 0.737, 0.5075], ["N", "2i", 0.3416, 0.1705, 0.6682], ["Br", "2i", 0.1263, 0.6447, 0.0831]], "relaxed_in": "r²SCAN+rVV10", "starting_structure": "a measured one from the Crystallography Open Database"}, "ground_state": {"method": "r²SCAN+rVV10", "program": "our DFT code", "energy_above_hull_meV_per_atom": 234, "magnetic_order": "none"}, "notes_on_the_results": {"notes": ["The remaining notes are on the crystal's structure and ground state.", "Its volume ends 8% smaller than in the measured structure from which it began. The calculation leaves out thermal and zero-point expansion."]}, "run_times": {"this_property": ["Our DFT code, r²SCAN+rVV10 single point with Bader charges (64 atoms, 72 k-points): 25 s on 16 vCPUs (AMD EPYC)."]}}